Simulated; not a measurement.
{"formula": "CeInOSe2", "space_group": "P4/nmm", "property": "electric field gradients and quadrupole couplings", "method": {"name": "r²SCAN", "program": "dft", "known_error": "These runs use the DFT code's usual PAW data, as the ground state did."}, "notes": ["The gradients are for atoms at rest. Vzz is the tensor's principal value of largest size. A coupling is the size of eQVzz/h, for the isotope's tabulated quadrupole moment Q (Stone, IAEA, INDC(NDS)-0833, 2021). A site's number counts its element's sites in the structure's order.", "Spin–orbit coupling is left out, which can move the gradients at and beside Ce and In. In our tests it moved some heavy elements' by next to nothing, and Bi's in Bi₂Se₃ by over half.", "The remaining notes are on the crystal's structure and ground state.", "r²SCAN leaves the 4f electron of trivalent Ce at the Fermi level, which can make an insulator a metal. A partly filled 4f shell has several states in r²SCAN, and a calculation can end in one that is up to 0.1 eV per atom above the lowest.", "r²SCAN can give a metal moments that are too large, or that the real one lacks, and can choose the wrong order."], "caution": "Some of these results are doubtful; see the notes after them.", "structure": {"origin_choice": 2, "cell": {"a": 4.014, "c": 13.657}, "sites": [["Ce", "2c", 0.25, 0.25, 0.09], ["In", "2c", 0.25, 0.25, 0.611], ["O", "2a", 0.75, 0.25, 0], ["Se", "2c", 0.25, 0.25, 0.4039], ["Se", "2c", 0.25, 0.25, 0.8026]], "relaxed_in": "r²SCAN", "starting_structure": "a calculated one, made by putting other elements into a structure from the Materials Project or the Crystallography Open Database and relaxing it with the learned potential PET-OMat"}, "values": {"sites": {"Ce": {"Vzz_1e21_V_per_m2": null}, "In": {"Vzz_1e21_V_per_m2": -12.3, "asymmetry": 0.01, "Vzz_axis": "along c (towards a neighbouring Se)", "isotope": "115In", "quadrupole_coupling_size_MHz": 229, "highest_NQR_line_MHz": 38.2}, "O": {"Vzz_1e21_V_per_m2": 0.52, "asymmetry": 0.17, "isotope": "17O", "quadrupole_coupling_size_MHz": 0.324, "highest_NQR_line_MHz": 0.096}, "Se1": {"Vzz_1e21_V_per_m2": -8.11, "asymmetry": 0.02}, "Se2": {"Vzz_1e21_V_per_m2": 20.8, "asymmetry": 0.0}}}, "ground_state": {"method": "r²SCAN", "program": "dft", "energy_above_hull_meV_per_atom": 0, "magnetic_order": "antiferromagnetic", "kind_of_order_is_decided_in_this_method": false}, "notes_on_the_results": {"notes": ["In 10²¹ V/m², Vzz comes out as +8.65 (asymmetry 0.01) at Ce. That isn't given as a value, since the f shell may be partly filled, and this calculation can't be relied on for which of its orbitals are filled.", "Among the atoms of In, Vzz lies along 2 different directions.", "At O, Se1 and Se2, a coarser mesh of k-points may change the gradient by up to a quarter, or by 0.04 × 10²¹ V/m² where it is small.", "The gradients are those of the magnetic state, whose order, uneven filling of the orbitals or slight distortion can give a site a gradient or an asymmetry that the structure's symmetry forbids. Where it makes a site's atoms differ, the largest is given. Vzz runs from +0.42 to +0.52 at O. An NQR line leaves out the hyperfine field of that order, which would split it.", "The remaining notes are on the crystal's structure and ground state.", "The magnetic order is undecided, since the lowest states are too close to rank with confidence."]}, "run_times": {"this_property": ["r²SCAN single point with electric field gradients (40 atoms, 126 k-points, spin-polarised): 9.3 min on 16 vCPUs (Intel Xeon).", "r²SCAN single point with electric field gradients on a coarser k-mesh as a check (40 atoms, 72 k-points, spin-polarised): 3.8 min on 16 vCPUs (Intel Xeon).", "Together these used 3.5 vCPU-hours."]}}